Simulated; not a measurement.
{"material": "amorphous SiO₂/largely crystalline HfO₂ with an oxide layer of 75% Ac and 25% Lu", "family": "dipole layers between amorphous silica and largely crystalline hafnia", "design": {"dopant": "Ac", "codopant": "Lu", "share": 25}, "added_cations_1e14_per_cm2": {"Ac": 5.44, "Lu": 1.81}, "method": "Learned potentials made this structure. NEP89 quenched the two films, and PET-MAD relaxed them, and then, with every mass set to 25 u, melted the middle of the stack at 5000 K, held it at 3200 K for 4.5 ps, cooled it to 1400 K in 9 ps and then to 100 K, and relaxed it. r²SCAN at 500 eV (PAW, Γ point, dipole correction) then relaxed it for up to 12 steps, towards 0.12 eV/Å. Atoms tagged 0 stayed where the potentials put them, and those tagged 2 moved as one body. The undoped stacks' and crystalline oxides' values were calculated beforehand in the DFT code, with the same PAW files. A threshold shift is the vacuum step of a blank, which is the same stack with a layer of HfO₂, less this stack's.", "check_against_measurements": "This method missed its check: for six elements, differences between mean shifts were 0.32 V off, where 0.25 was allowed and predicting no change gives 0.44. That supports a large change's direction, and not its size. The other quantities are unchecked. No measured shift was compared for Ac. No measured shift was compared for Lu.", "limits": "There is no silicon channel, gate metal or fixed charge, and the layer was put at the interface by hand. The potentials have no explicit long-range electrostatics. PET-MAD's energies favour large dipoles more than r²SCAN's do, so it probably exaggerates differences between layers. The slab's free faces can set its gap. The melt's height is fixed by an assumed volume for each oxide, which the added thickness mostly repeats.", "note": "This is one small glass. Its step scatters from glass to glass by 0.6 to 1.2 V, depending on the layer, so only the mean of many is a prediction. A state's shares are as the DFT code divides it among the atoms, and another division would give other shares.", "zero_of_the_shifts": "The blank only adds HfO₂ to HfO₂, which should shift nothing, yet its vacuum step lies 0.26 ± 0.05 V from that of the stack with no layer, for an unknown cause. So the zero of these shifts is unsure by about that much, and those from the blank were mostly more negative than the measured ones.", "threshold_shift_of_all_cells_V": {"mean": -0.499, "standard_error": 0.071, "cells": 128, "mean_from_the_stack_with_no_layer": -0.234}, "r2SCAN": {"vacuum_step_hafnia_less_silica_eV": -0.997, "slab_gap_eV": 4.424, "highest_filled_state_shares": {"O": 0.81, "Si": 0.0, "Hf": 0.03, "Ac": 0.01, "Lu": 0.15}, "lowest_empty_state_shares": {"O": 0.52, "Si": 0.04, "Hf": 0.24, "Ac": 0.16, "Lu": 0.04}, "threshold_shift_V": -0.563, "largest_force_left_eV_per_angstrom": 0.083, "dopants": {"Ac": {"effective_coordination_number": 5.26, "oxygen_bond_angstrom": 2.541, "share_of_its_oxygens_on_Si": 0.43, "share_of_its_oxygens_on_Hf": 0.61}, "Lu": {"effective_coordination_number": 5.5, "oxygen_bond_angstrom": 2.189, "share_of_its_oxygens_on_Si": 0.09, "share_of_its_oxygens_on_Hf": 0.82}}, "Si_O_Si_bridges": 43, "oxygens_on_one_Si": 10, "O_O_bonds": 0}, "structure_from_the_learned_potentials": {"cell_angstrom": [10.5, 10.5, 29.0], "elements": "O O Si O O O O Si Si O O Si O O O Si O O Si Si Si O O Si O O O Si O O Si Si O O O O O Si Si O O O Si Si O O Si O O Si O O O O O O O O O Si O Si Si O O O O Si Si O O Si O Hf O Hf O Hf Hf O O Hf Hf O O O O Hf O O O O O O O Hf O Hf O Hf O Hf O O Hf O O Hf O O O Hf O Hf O O O O O Hf O O O Hf O O O O Hf Hf O Hf Hf Hf O O O Hf O O O O O Hf O O O Ac O O Ac O Ac O O Lu Ac O O O Ac O Ac Lu", "tags": "01110100010100111001001000001100110001001010111011101010000110101111011111221112112122221122211211111212211122222222111112111212122112122221122211111111111111111111", "positions_angstrom": [[2.293, 9.936, 7.052], [7.761, 0.406, 10.084], [6.405, 7.647, 11.83], [3.227, 6.207, 10.658], [10.026, 10.475, 7.257], [9.88, 1.85, 9.581], [7.614, 9.796, 5.948], [3.198, 8.731, 6.458], [0.568, 2.601, 8.525], [1.943, 3.696, 13.236], [9.346, 1.275, 5.16], [3.934, 0.46, 11.631], [1.461, 1.271, 8.533], [9.196, 4.045, 5.292], [7.135, 3.25, 13.393], [6.856, 5.78, 9.545], [7.315, 8.838, 12.441], [6.15, 9.936, 8.104], [1.002, 10.329, 7.952], [5.808, 3.671, 14.175], [3.392, 6.002, 7.334], [3.493, 7.612, 7.61], [3.202, 7.228, 13.384], [0.441, 7.893, 5.657], [5.853, 1.203, 6.142], [0.282, 7.858, 7.299], [1.754, 5.787, 7.4], [6.083, 5.442, 6.599], [8.26, 4.929, 9.621], [5.17, 0.41, 10.544], [0.398, 6.431, 8.109], [9.341, 2.633, 6.081], [5.613, 4.972, 10.238], [3.361, 3.709, 10.83], [2.081, 8.043, 5.386], [0.166, 2.857, 6.983], [4.703, 9.292, 5.976], [4.007, 4.923, 9.972], [6.062, 10.117, 6.488], [10.09, 9.16, 5.076], [5.983, 5.01, 15.117], [6.029, 2.026, 8.603], [6.857, 6.289, 14.53], [9.2, 10.286, 5.852], [1.058, 9.324, 9.208], [0.493, 4.018, 9.334], [1.326, 9.662, 10.739], [9.614, 5.577, 7.514], [4.165, 9.952, 12.871], [3.301, 3.363, 12.433], [10.308, 10.125, 11.242], [6.267, 6.156, 8.042], [6.422, 6.469, 12.97], [4.55, 5.86, 6.133], [1.94, 8.338, 11.481], [10.116, 6.56, 5.146], [7.469, 5.895, 5.826], [5.995, 3.833, 6.603], [8.076, 2.392, 7.061], [6.297, 0.555, 9.337], [4.844, 7.964, 11.447], [9.087, 5.544, 5.937], [9.225, 0.91, 10.717], [3.85, 4.76, 8.304], [2.473, 0.288, 10.949], [6.658, 7.562, 15.444], [7.1, 7.111, 10.449], [3.328, 7.425, 11.761], [6.465, 2.39, 7.085], [8.95, 1.58, 12.16], [0.068, 6.466, 9.676], [9.853, 5.02, 10.086], [6.574, 4.623, 20.265], [8.204, 0.647, 19.758], [4.73, 0.544, 21.914], [8.222, 1.806, 23.493], [5.027, 2.059, 18.086], [1.057, 5.89, 19.828], [2.894, 3.468, 18.413], [6.468, 2.957, 23.922], [0.541, 6.28, 15.108], [4.351, 1.294, 16.321], [9.968, 4.392, 22.391], [9.963, 4.534, 20.154], [4.729, 5.794, 21.909], [9.975, 0.516, 23.867], [1.218, 0.55, 21.91], [4.724, 7.054, 23.49], [1.149, 2.084, 18.099], [5.192, 10.191, 15.368], [9.977, 8.207, 23.92], [8.225, 8.522, 22.107], [4.727, 8.521, 22.102], [6.404, 9.933, 20.138], [8.23, 4.57, 18.169], [4.723, 1.806, 23.493], [3.014, 1.977, 19.818], [4.902, 5.946, 19.804], [4.386, 10.202, 17.949], [6.557, 3.3, 18.689], [6.622, 7.05, 19.518], [1.219, 1.807, 23.492], [4.209, 7.458, 18.772], [1.219, 3.274, 22.101], [1.221, 7.057, 23.487], [2.934, 4.932, 20.15], [5.517, 2.354, 15.075], [9.918, 3.21, 18.453], [6.478, 0.516, 23.865], [4.722, 3.268, 22.098], [2.971, 5.764, 23.852], [9.975, 9.644, 22.394], [8.218, 5.8, 21.91], [2.97, 4.387, 22.388], [8.219, 3.273, 22.103], [1.213, 5.797, 21.907], [6.48, 1.937, 20.126], [9.966, 1.862, 19.966], [9.937, 3.345, 16.181], [3.197, 9.275, 14.579], [1.111, 9.994, 18.03], [2.972, 8.204, 23.918], [2.927, 9.874, 20.148], [4.758, 0.7, 19.774], [8.166, 2.065, 18.187], [6.472, 5.764, 23.866], [9.908, 7.084, 20.199], [6.472, 8.206, 23.924], [2.881, 8.752, 18.119], [6.478, 9.64, 22.396], [8.23, 0.549, 21.912], [1.233, 0.759, 19.764], [8.288, 5.994, 19.698], [6.47, 4.391, 22.393], [1.213, 9.405, 14.294], [9.97, 2.958, 23.92], [2.972, 0.515, 23.861], [8.224, 7.054, 23.494], [2.971, 2.956, 23.918], [4.8, 4.566, 18.357], [10.023, 9.922, 20.294], [1.224, 8.524, 22.096], [9.968, 5.766, 23.862], [2.975, 9.64, 22.393], [3.153, 8.084, 16.204], [3.171, 3.189, 16.465], [1.442, 7.398, 18.594], [6.469, 8.569, 17.579], [8.439, 5.834, 14.541], [9.893, 4.962, 11.67], [9.864, 8.256, 13.531], [8.946, 10.131, 14.695], [2.705, 5.451, 15.118], [4.461, 4.149, 13.328], [3.914, 1.862, 12.439], [10.044, 8.553, 18.674], [6.874, 0.364, 13.661], [8.814, 7.029, 17.787], [8.405, 9.891, 18.162], [2.67, 0.495, 15.631], [0.328, 0.746, 16.0], [1.129, 4.658, 18.164], [9.538, 3.593, 13.409], [9.517, 5.549, 16.372]]}, "structure_after_r2SCAN": {"cell_angstrom": [10.5, 10.5, 29.0], "elements": "O O Si O O O O Si Si O O Si O O O Si O O Si Si Si O O Si O O O Si O O Si Si O O O O O Si Si O O O Si Si O O Si O O Si O O O O O O O O O Si O Si Si O O O O Si Si O O Si O Hf O Hf O Hf Hf O O Hf Hf O O O O Hf O O O O O O O Hf O Hf O Hf O Hf O O Hf O O Hf O O O Hf O Hf O O O O O Hf O O O Hf O O O O Hf Hf O Hf Hf Hf O O O Hf O O O O O Hf O O O Ac O O Ac O Ac O O Lu Ac O O O Ac O Ac Lu", "tags": "01110100010100111001001000001100110001001010111011101010000110101111011111221112112122221122211211111212211122222222111112111212122112122221122211111111111111111111", "positions_angstrom": [[2.293, 9.936, 7.052], [7.771, 0.389, 10.039], [6.35, 7.575, 11.632], [3.192, 6.023, 10.62], [10.026, 10.475, 7.257], [9.871, 1.842, 9.547], [7.614, 9.796, 5.948], [3.198, 8.731, 6.458], [0.568, 2.601, 8.525], [1.871, 3.549, 13.009], [9.346, 1.275, 5.16], [3.934, 0.354, 11.559], [1.461, 1.271, 8.533], [9.196, 4.045, 5.292], [7.044, 3.094, 13.245], [6.884, 5.696, 9.503], [7.238, 8.746, 12.265], [6.15, 9.936, 8.104], [1.002, 10.329, 7.952], [5.765, 3.565, 14.063], [3.392, 6.002, 7.334], [3.493, 7.612, 7.61], [3.264, 7.121, 13.196], [0.441, 7.893, 5.657], [5.853, 1.203, 6.142], [0.282, 7.858, 7.299], [1.754, 5.787, 7.4], [6.083, 5.442, 6.599], [8.283, 4.837, 9.574], [5.17, 0.388, 10.488], [0.398, 6.431, 8.109], [9.341, 2.633, 6.081], [5.649, 4.878, 10.19], [3.44, 3.51, 10.713], [2.081, 8.043, 5.386], [0.166, 2.857, 6.983], [4.703, 9.292, 5.976], [4.043, 4.797, 9.946], [6.062, 10.117, 6.488], [10.09, 9.16, 5.076], [5.936, 4.952, 14.929], [6.029, 2.026, 8.603], [6.706, 6.254, 14.267], [9.2, 10.286, 5.852], [1.067, 9.279, 9.149], [0.497, 4.014, 9.357], [1.328, 9.596, 10.684], [9.614, 5.577, 7.514], [4.197, 9.759, 12.694], [3.271, 3.203, 12.318], [10.309, 10.068, 11.141], [6.267, 6.156, 8.042], [6.283, 6.334, 12.693], [4.55, 5.86, 6.133], [1.962, 8.231, 11.31], [10.116, 6.56, 5.146], [7.469, 5.895, 5.826], [5.995, 3.833, 6.603], [8.076, 2.392, 7.061], [6.307, 0.553, 9.322], [4.817, 7.871, 11.126], [9.087, 5.544, 5.937], [9.241, 0.86, 10.67], [3.85, 4.76, 8.304], [2.463, 0.224, 10.89], [6.34, 7.574, 15.039], [7.17, 7.052, 10.323], [3.342, 7.328, 11.587], [6.465, 2.39, 7.085], [8.994, 1.498, 12.12], [0.061, 6.488, 9.657], [9.853, 5.043, 10.079], [6.21, 4.42, 19.827], [7.811, 0.491, 19.322], [4.363, 0.355, 21.481], [7.855, 1.617, 23.06], [4.471, 2.051, 17.839], [0.696, 5.726, 19.38], [2.546, 3.252, 18.04], [6.101, 2.768, 23.489], [0.42, 6.017, 14.745], [4.11, 1.179, 16.004], [9.601, 4.203, 21.958], [9.62, 4.354, 19.73], [4.362, 5.605, 21.476], [9.608, 0.326, 23.434], [0.851, 0.36, 21.477], [4.357, 6.864, 23.057], [0.832, 1.97, 17.744], [5.104, 10.116, 15.207], [9.61, 8.018, 23.487], [7.858, 8.333, 21.674], [4.36, 8.332, 21.669], [6.022, 9.777, 19.749], [7.892, 4.417, 17.747], [4.356, 1.617, 23.06], [2.605, 1.81, 19.526], [4.549, 5.786, 19.386], [4.017, 10.135, 17.605], [6.18, 3.182, 18.217], [6.269, 6.855, 19.125], [0.852, 1.618, 23.059], [3.811, 7.406, 18.647], [0.852, 3.084, 21.668], [0.854, 6.868, 23.054], [2.564, 4.717, 19.706], [5.482, 2.347, 15.1], [9.531, 3.019, 18.009], [6.111, 0.327, 23.432], [4.354, 3.079, 21.665], [2.604, 5.575, 23.42], [9.608, 9.455, 21.961], [7.85, 5.61, 21.477], [2.603, 4.198, 21.955], [7.852, 3.083, 21.67], [0.846, 5.608, 21.474], [6.112, 1.786, 19.658], [9.572, 1.675, 19.52], [9.604, 3.205, 15.823], [3.143, 9.046, 14.329], [0.792, 9.859, 17.61], [2.605, 8.015, 23.486], [2.535, 9.703, 19.754], [4.383, 0.588, 19.406], [7.759, 1.916, 17.749], [6.105, 5.575, 23.433], [9.567, 6.921, 19.778], [6.105, 8.017, 23.491], [2.535, 8.621, 17.819], [6.11, 9.45, 21.963], [7.863, 0.36, 21.479], [0.854, 0.607, 19.354], [7.944, 5.832, 19.264], [6.103, 4.202, 21.96], [1.178, 9.073, 14.028], [9.602, 2.769, 23.487], [2.605, 0.326, 23.428], [7.856, 6.865, 23.061], [2.604, 2.767, 23.485], [4.449, 4.542, 17.838], [9.667, 9.746, 19.883], [0.857, 8.335, 21.663], [9.601, 5.576, 23.43], [2.608, 9.451, 21.96], [3.132, 7.918, 15.99], [2.816, 3.006, 16.081], [1.086, 7.242, 18.138], [6.041, 8.444, 17.215], [8.305, 5.892, 14.317], [9.843, 5.171, 11.657], [9.796, 7.879, 13.22], [8.921, 9.823, 14.468], [2.662, 5.299, 14.912], [4.394, 4.016, 13.228], [3.888, 1.708, 12.44], [9.685, 8.424, 18.236], [6.873, 0.221, 13.575], [8.476, 6.87, 17.403], [8.012, 9.732, 17.784], [2.551, 0.357, 15.144], [0.213, 0.565, 15.458], [0.704, 4.564, 17.682], [9.491, 3.575, 13.282], [9.432, 5.436, 16.12]]}, "run_times": ["melt and quench of 2 cells with the learned potential PET-MAD, 64 runs (164 atoms): 3,224 to 7,169 s each on 4 vCPUs (AMD EPYC, Intel Xeon).", "r²SCAN relaxation, 128 runs (164 atoms): 343 to 2,541 s each on 16 vCPUs (AMD EPYC, Intel Xeon).", "HSE06 single point, 4 runs (164 atoms): 760 to 2,092 s each on 16 vCPUs (AMD EPYC, Intel Xeon)."]}